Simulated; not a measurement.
{"formula": "MgV2O4", "space_group": "I4_1/a", "property": "vacancy", "of": {"defect": "O vacancy", "charge": 0}, "method": {"name": "r²SCAN+U (U = 1 eV on V) supercell, relaxed in a fixed cell", "program": "dft"}, "notes": ["It is in an antiferromagnetic supercell of 112 atoms that repeats every 11.9 Å.", "With a U, the energy of elemental O has a shift that is fitted to measured formation enthalpies.", "In the compound the chemical potential of O is at most its element's, and wherever it is lower, the vacancy costs less by as much.", "Only the neutral defect was calculated, though in a crystal with a gap a charged one may cost less.", "The remaining notes are on the crystal's structure and ground state.", "In our tests on oxides, the gap in r²SCAN with a U missed measured ones by 0.5 eV on average, and was about as often too wide as too narrow.", "r²SCAN+U can choose the wrong magnetic order, or give one to a crystal that really has none.", "With a U, an order of the d orbitals can distort a crystal far more than it really does."], "caution": "Some of these results are doubtful; see the notes after them.", "structure": {"origin_choice": 2, "cell": {"a": 5.991, "c": 8.342}, "sites": [["Mg", "4a", 0, 0.25, 0.125], ["V", "8d", 0, 0, 0.5], ["O", "16f", 0.0083, 0.0189, 0.7396]], "relaxed_in": "r²SCAN+U (U = 1 eV on V)", "starting_structure": "a measured one from the Crystallography Open Database"}, "values": {"formation_energy_with_its_atom_put_in_its_element_eV": 6.25, "element_as": "O₂'s fitted energy", "change_of_net_moment_muB": 0.0}, "ground_state": {"method": "r²SCAN+U", "program": "dft", "energy_above_hull_meV_per_atom": 0, "magnetic_order": "antiferromagnetic"}, "notes_on_the_results": {"notes": ["A magnetic order or a slight distortion makes its O atoms unlike, and this is the cheapest that was calculated.", "Relaxing moves the nearest atoms: 1 Mg by 0.11 Å inwards; 3 V by 0.05 Å inwards on average.", "The crystal's gap in r²SCAN+U is 1.42 eV, and the vacancy leaves no level deep in it, and no free electrons or holes. Its filled levels lie up to about 0.1 eV above the valence band, so any electrons that it frees lie there or lower.", "Taken as a simple anion's, the vacancy frees two electrons. A U can hold them on single atoms, so relaxations were started with them on chosen atoms, and with none chosen. In the lowest, no single atom with a U takes up much of them. Every start ended in that state. Other placements may be lower.", "A learned potential (PET-OMat) gave DFT its first guesses, and found no other low minimum by pushing the atoms around this vacancy. Also relaxed: another O, 0.02 eV higher (its largest move is Mg's 0.11 Å).", "The remaining notes are on the crystal's structure and ground state.", "The crystal's relaxation began in space group Fd-3m with 14 atoms in the primitive cell, and didn't keep that symmetry."]}, "run_times": {"this_property": ["The learned potential PET-OMat, relaxations of a supercell with a vacancy (111 atoms, 2 defect positions): 75 s on 16 vCPUs (AMD EPYC).", "r²SCAN+U relaxation in a fixed cell, 7 runs (2×2×2 k-mesh, spin-polarised): from 2.3 min (112 atoms, 4 steps) to 5.2 min (111 atoms, 7 steps) on 16 vCPUs (AMD EPYC), summing to 30 min.", "r²SCAN+U single point (28 atoms, 32 k-points, spin-polarised): 15 s on 4 vCPUs (AMD EPYC).", "r²SCAN+U single point, 3 runs (spin-polarised): from 11 s (28 atoms, 64 k-points) to 3.3 min (111 atoms, 16 k-points) on 16 vCPUs (AMD EPYC), summing to 6.0 min.", "Together these used 9.9 vCPU-hours.", "Its runs, timed or not, include those on the perfect crystal, but not any shared ones behind its element's energy."]}}